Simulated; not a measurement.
{"formula": "Rb3Dy3PaS8", "space_group": "R-3m", "property": "relaxed structure and formation energy", "method": {"name": "r²SCAN+rVV10", "program": "our DFT code", "known_error": "On compounds of Pa to Cm in our tests, with or without rVV10, it missed over 50 measured formation enthalpies by 0.07 to 0.08 eV per atom and 147 volumes by 2.2% on average. Its competing phases and elements may have used any of our builds. Put on one zero, their energies agreed within 0.13 meV per atom in nine of ten, but about one magnetic run in fifty ended in another state."}, "notes": ["A learned potential took the relaxation's first steps, and DFT finished it. No distortion of lower symmetry was looked for, except any that an order of spins or orbitals brings, so the crystal may be unstable against one.", "The hull is built from a list of measured and predicted phases of these elements, in the same method. Most of those were relaxed by a learned potential and then loosely by DFT, which in a few left the potential's cell as it was.", "A label such as S1 counts that element's sites, in the structure's order.", "Our list of phases has no other structure of this formula, so none was compared.", "Few compounds of Pa have been made, so a missing competing phase is likelier than usual.", "Dy is calculated as trivalent, with its 4f electrons held in the core, so their moment and levels are left out. Its PAW file is pslibrary's, regenerated with an added f projector that was set by agreement with VASP.", "Holding 4f in the core leaves false steps in formation energy from one lanthanide to the next. The energy above the hull mostly cancels these steps. A frozen 4f shell overstates the lanthanides' contraction. In our r²SCAN tests against measured cells, insulators' volumes were typically 2% too large with Pr or Nd and 1 to 2% too small with Dy to Tm, against 0.5% too large with Y, La or Lu.", "A partly filled 5f shell has several states in r²SCAN, and a calculation can end in one that is up to 0.1 eV per atom above the lowest, with another gap and another ranking of the magnetic orders.", "The moments on protactinium are the spins alone, without the orbital moment, which opposes the spin and is usually as large or larger. The real moments on protactinium, and their order, may be quite different, or they may vanish.", "Protactinium has no stable isotope, so this crystal is radioactive.", "Its gap is called direct or indirect in the zone of the magnetic cell, which is twice as large as the crystal's primitive cell and folds its bands. r²SCAN puts the filled 5f levels of protactinium too high and the empty ones too low, so the real gap may be much wider than r²SCAN's.", "r²SCAN+rVV10 can choose the wrong magnetic order, or give one to a crystal that really has none."], "caution": "Some of these results are doubtful; see the notes after them.", "structure": {"cell": {"a": 8.046, "c": 23.121}, "sites": [["Rb", "9d", 0.5, 0, 0.5], ["Dy", "9e", 0.5, 0, 0], ["Pa", "3a", 0, 0, 0], ["S", "6c", 0, 0, 0.2696], ["S", "18h", 0.1662, 0.8338, 0.0635]], "relaxed_in": "r²SCAN+rVV10", "before_relaxation": {"source": "a calculated one from the Alexandria database", "space_group": "R-3m", "cell": {"a": 8.115, "c": 23.437}, "sites": [["Rb", "9d", 0.5, 0, 0.5], ["Dy", "9e", 0.5, 0, 0], ["Pa", "3a", 0, 0, 0], ["S", "6c", 0, 0, 0.2701], ["S", "18h", 0.1651, 0.8349, 0.0624]]}}, "values": {"formation_energy_eV_per_atom": -2.122, "energy_above_hull_meV_per_atom": 11, "band_gap_eV": 0.55, "gap_is_direct": true, "least_direct_gap_eV": 0.55, "density_g_per_cm3": 4.73, "volume_Å3_per_atom": 28.81, "magnetic_order_without_4f_moments": "antiferromagnetic", "kind_of_order_is_decided_in_this_method": false, "net_moment_without_4f_moments_μB_per_formula_unit": 0.0, "dimensions_of_bonding": 3, "is_polar": false, "nearest_neighbours_Å": {"Pa–S": 2.74, "Dy–S": 2.75, "Rb–S": 3.32}, "neighbours": {"Rb": "6 S (2 at 3.32 and 4 at 3.33 Å)", "Dy": "6 S at 2.75 Å [DyS₆ octahedron, angles 86 to 94°]", "Pa": "6 S at 2.74 Å [PaS₆ octahedron, angles 86 to 94°]", "S1": "3 Dy at 2.75 Å and 3 Rb at 3.32 Å", "S2": "1 Pa at 2.74 Å, 2 Dy at 2.75 Å and 2 Rb at 3.33 Å"}, "lowest_mixture_of_other_formulas": [{"formula": "RbDyS2", "space_group": "R-3m", "share_of_atoms": 0.8, "formation_energy_eV_per_atom": -2.182, "structure_is_from": "the Materials Project"}, {"formula": "PaS2", "space_group": "P-62m", "share_of_atoms": 0.2, "formation_energy_eV_per_atom": -1.935, "structure_is_by_analogy": true}], "energy_above_that_mixture_meV_per_atom": 11}, "notes_on_the_results": {"notes": ["Through its 6 S, Dy shares edges with 4 Dy and 2 Pa. Through its 6 S, Pa shares edges with 6 Dy. That count leaves out Rb.", "The formation energy is relative to bcc Rb, hcp Dy (taken without spin, though weak 5d moments would lower that metal by about 20 meV per atom in r²SCAN with 4f frozen), tetragonal Pa and orthorhombic S₈.", "The magnetic order is undecided, since the lowest states are too close to rank with confidence. The spins lie 8.0 Å or more apart and hardly couple, so they would be paramagnetic at all but the lowest temperatures.", "The gap depends on the order: in r²SCAN+rVV10 and on the same k-points, another state, with a net moment of 1.0 μB per formula unit, has a gap that is 0.06 eV narrower.", "A further run with spin–orbit coupling gave no result, since in it the electrons did not reach self-consistency."]}, "run_times": {"relaxation_and_ground_state": ["The learned potential PET-OMat, first guess at the structure, which DFT may not use (15 atoms): 10 s on 4 vCPUs (AMD EPYC).", "Our DFT code, r²SCAN+rVV10 single point, 4 runs (15 atoms): from 4 s (3×3×3 k-mesh, light settings) to 15 s (25 k-points, spin-polarised) on 4 vCPUs (AMD EPYC), summing to 34 s.", "Our DFT code, r²SCAN+rVV10 single point, 6 runs (spin-polarised): from 10 s (30 atoms, 16 k-points, light settings) to 36 s (30 atoms, 64 k-points) on 16 vCPUs, summing to 2.5 min.", "Our DFT code, r²SCAN+rVV10 relaxation (15 atoms, 4×4×4 k-mesh, spin-polarised, 4 steps): 19 s on 16 vCPUs (Intel Xeon).", "Our DFT code, r²SCAN+rVV10 single point with band energies, 2 runs (30 atoms, 64 k-points, spin-polarised): 47 s (bands at 5 k-points) and 68 s (bands at 64 k-points) on 16 vCPUs."]}}